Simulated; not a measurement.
{"material": "rutile TiO₂ with 3 Ge for Ti in 8 formula units, with its cations in a quasi-random order, stress-free", "wanted": "its energy against competing phases", "series": ["rutile TiO₂ with 3 M for Ti in 8 formula units, with its cations in a quasi-random order, stress-free: M changes", "rutile TiO₂ with n times 1 Ge for Ti, with its cations in a quasi-random order, stress-free: the share changes"], "method": "Plane-wave PAW DFT in VASP 6.6.1 (a patched build, r10 and r13), at 0 K and without spin, in a neutral periodic cell, Ti₅Ge₃O₁₆. It has a cutoff of 600 eV, mostly the GW potentials, a correction for Pulay stress, and 16 k-points, moved a quarter of a step off Γ. Its cations' order is the one in that cell whose pair correlations are nearest to a random alloy's. The learned potential PET-MAD searched for distortions from 34 shaken starts, and PBEsol relaxed its lowest 2 minima and went on from the lowest. As the cell repeats, its added Ge atoms form endless rows of sites under 4.7 Å apart. Each functional relaxed the atoms and the lattice itself, and went on downhill wherever a vibration at Γ was unstable, alone or with a strain, whose stiffness was taken from the learned potential. So only distortions with this cell's period were tried. Each other phase has its own search and relaxations, in a cell and on a k-mesh of its own. The α-PbO₂-type and brookite cells had no test of their vibrations in DFT. HSE06's energies are for the r²SCAN+rVV10 structures, as PBEsol's on a fine k-mesh plus the hybrid's change from it on a coarse one.", "definitions": "A formula unit is that of the undoped host, TiO₂, with its share of any added or missing atoms. Energies have no zero-point or thermal part, and no surfaces. A cell's framework is the bonds of the cations on Ti's sites, up to 1.3 times each one's mean length. The cell counts as its phase while it keeps most of the ideal framework's bonds, gains few others, and keeps roughly its shape, so it may be tilted, distorted, or rebuilt around a dopant. Coordinations are Hoppe's effective ones. Other compounds of these elements, which weren't tried, may lie lower.", "known_errors": ["Against measurements, where the first method is judged by marks that were set beforehand.", "The enthalpy from undoped rutile to anatase, brookite and α-PbO₂-type TiO₂, in r²SCAN+rVV10, PBEsol, the LDA and HSE06: 3 changes are off by 169%, 287%, 240% and 305% of their mean size (mark 50%); the sign is right in 0, 0, 0 and 0 of 3 (mark 100%). That misses.", "No energy of splitting has a check against measurements.", "Every method here puts undoped anatase, brookite and α-PbO₂-type TiO₂ below rutile, though all three are measured to lie above it.", "In four cases, finer k-meshes moved these energies by up to 1.5 meV per formula unit (6% of that difference), and HSE06's by up to 4 meV (1% of that one).", "A doped cell is one arrangement, and not an average over them. So the arrangement, and the cell's shape, can decide the sign of a change, and of a trend with the share.", "The learned potential slightly favours polar forms. Of the first 135 cells that were searched again from another seed, two ended lower, by 1 and 4 meV per formula unit. "], "a_formula_unit_could_split_into": {"rutile TiO₂": 0.625, "rutile GeO₂": 0.375}, "the anatase phase's energy over the rutile one's, in meV per formula unit": {"r²SCAN+rVV10": 82.0, "PBEsol": 16.8, "LDA": 50.1, "HSE06": -3.1, "methods_agree_on_the_sign": "no"}, "the α-PbO₂-type phase's energy over the rutile one's, in meV per formula unit": {"r²SCAN+rVV10": -7.8, "PBEsol": -8.1, "LDA": -19.1, "HSE06": 13.5, "methods_agree_on_the_sign": "no"}, "the brookite phase's energy over the rutile one's, in meV per formula unit": {"r²SCAN+rVV10": 36.0, "PBEsol": 8.8, "LDA": 18.8, "HSE06": 11.3, "methods_agree_on_the_sign": "yes"}, "its energy over the compounds into which it could split, in meV per formula unit": {"r²SCAN+rVV10": 63.7, "PBEsol": 55.7, "LDA": 62.4, "HSE06": 64.9, "methods_agree_on_the_sign": "yes"}, "changes": {"from": "rutile TiO₂, stress-free", "the anatase phase's energy over the rutile one's, in meV per formula unit": {"r²SCAN+rVV10": 86.3, "PBEsol": 79.6, "LDA": 84.7, "HSE06": 88.2, "methods_agree_on_the_sign": "yes"}, "the α-PbO₂-type phase's energy over the rutile one's, in meV per formula unit": {"r²SCAN+rVV10": 18.8, "PBEsol": 14.3, "LDA": 9.4, "HSE06": 19.7, "methods_agree_on_the_sign": "yes"}, "the brookite phase's energy over the rutile one's, in meV per formula unit": {"r²SCAN+rVV10": 51.7, "PBEsol": 50.1, "LDA": 50.2, "HSE06": 52.1, "methods_agree_on_the_sign": "yes"}}, "each_phase_in_r²SCAN+rVV10": {"rutile": {"space_group": "C2/m", "a_b_c_A": [4.518, 4.518, 2.932], "volume_per_formula_unit_A3": 29.92, "mean_bond_A_and_coordination": {"Ti": [1.945, 5.9], "Ge": [1.901, 6.0]}, "framework's_bonds": {"ideal": 48, "lost": 0, "new": 0}, "largest_shift_from_an_ideal_site_A": 0.12, "HSE06_gap_eV": 3.35}, "anatase": {"space_group": "P2", "a_b_c_A": [3.739, 3.739, 9.429], "volume_per_formula_unit_A3": 32.96, "mean_bond_A_and_coordination": {"Ge": [1.893, 6.0], "Ti": [1.943, 6.0]}, "framework's_bonds": {"ideal": 48, "lost": 0, "new": 0}, "largest_shift_from_an_ideal_site_A": 0.09, "HSE06_gap_eV": 3.97}, "α-PbO₂-type": {"space_group": "P1", "a_b_c_A": [4.463, 5.425, 4.842], "volume_per_formula_unit_A3": 29.3, "mean_bond_A_and_coordination": {"Ge": [1.903, 5.9], "Ti": [1.939, 5.7]}, "framework's_bonds": {"ideal": 48, "lost": 0, "new": 0}, "largest_shift_from_an_ideal_site_A": 0.09, "HSE06_gap_eV": 4.04}, "brookite": {"space_group": "P1", "a_b_c_A": [9.025, 5.362, 5.104], "volume_per_formula_unit_A3": 30.87, "mean_bond_A_and_coordination": {"Ti": [1.941, 5.8], "Ge": [1.895, 6.0]}, "framework's_bonds": {"ideal": 48, "lost": 0, "new": 0}, "largest_shift_from_an_ideal_site_A": 0.12, "HSE06_gap_eV": 4.17}, "rutile TiO₂": {"space_group": "P4_2/mnm", "a_b_c_A": [4.584, 4.584, 2.951], "volume_per_formula_unit_A3": 31.0, "mean_bond_A_and_coordination": {"Ti": [1.954, 6.0]}, "framework's_bonds": {"ideal": 48, "lost": 0, "new": 0}, "largest_shift_from_an_ideal_site_A": 0.0, "HSE06_gap_eV": 3.4}, "rutile GeO₂": {"space_group": "P4_2/mnm", "a_b_c_A": [4.404, 4.404, 2.875], "volume_per_formula_unit_A3": 27.87, "mean_bond_A_and_coordination": {"Ge": [1.887, 6.0]}, "framework's_bonds": {"ideal": 48, "lost": 0, "new": 0}, "largest_shift_from_an_ideal_site_A": 0.0, "HSE06_gap_eV": 3.77}}, "run_times": ["a search with the learned potential PET-MAD, 6 runs (24 atoms): 43 to 94 s each on 16 vCPUs (AMD EPYC, Intel Xeon).", "PBEsol relaxation in VASP, 15 runs (24 atoms): 53 to 577 s each on 16 vCPUs (AMD EPYC, Intel Xeon).", "PBEsol forces on displaced atoms in VASP, 16 runs (24 atoms): 512 to 1,820 s each on 16 vCPUs (AMD EPYC, Intel Xeon).", "r²SCAN+rVV10 relaxation in VASP, 9 runs (24 atoms): 476 to 1,492 s each on 16 vCPUs (AMD EPYC, Intel Xeon).", "PBEsol permittivity and Born charges by perturbation theory in VASP, 5 runs (24 atoms): 873 to 1,419 s each on 16 vCPUs (AMD EPYC).", "r²SCAN+rVV10 forces on displaced atoms in VASP, 11 runs (24 atoms): 572 to 1,406 s each on 16 vCPUs (AMD EPYC, Intel Xeon).", "r²SCAN+rVV10 forces on a crystal that slides across the grid in VASP, 6 runs (24 atoms): 154 to 983 s each on 16 vCPUs (AMD EPYC, Intel Xeon).", "r²SCAN+rVV10 relaxation under constant forces in VASP (24 atoms): 945 s on 16 vCPUs (AMD EPYC).", "r²SCAN+rVV10 levels on a fine mesh in VASP (24 atoms): 447 s on 16 vCPUs (AMD EPYC).", "PBEsol relaxation under constant forces in VASP (24 atoms): 371 s on 16 vCPUs (AMD EPYC).", "PBEsol levels on a fine mesh in VASP, 7 runs (24 atoms): 126 to 1,033 s each on 16 vCPUs (AMD EPYC, Intel Xeon).", "LDA relaxation in VASP, 6 runs (24 atoms): 64 to 877 s each on 16 vCPUs (AMD EPYC, Intel Xeon).", "LDA forces on displaced atoms in VASP, 7 runs (24 atoms): 95 to 1,103 s each on 16 vCPUs (AMD EPYC, Intel Xeon).", "LDA permittivity and Born charges by perturbation theory in VASP (24 atoms): 1,559 s on 16 vCPUs (AMD EPYC).", "LDA relaxation under constant forces in VASP (24 atoms): 236 s on 16 vCPUs (AMD EPYC).", "LDA levels on a fine mesh in VASP (24 atoms): 224 s on 16 vCPUs (AMD EPYC).", "HSE06 single point in VASP, 6 runs (24 atoms): 512 to 1,100 s each on 32 vCPUs (AMD EPYC, Intel Xeon).", "dielectric-dependent hybrid single point in VASP (24 atoms): 613 s on 32 vCPUs (AMD EPYC)."]}